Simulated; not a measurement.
{"material": "Pm-3n V₃Sn(110) on R32 Ni₃S₂(01-12)", "family": "joints between two conductors", "design": {"substrate": "Ni3S2", "film": "V3Sn", "fit": 1}, "method": "One abrupt interface between two stoichiometric slabs in vacuum, at 0 K, with the film strained to the substrate. Indices are on the axes of each space group's standard setting. Each crystal was relaxed beforehand in r²SCAN+rVV10 in VASP. The learned potential PET-MAD ranked its faces and endings, and with D3 chose the arrangement, and but for magnetic metals and some other magnets set the film's thinning and inner displacements and each slab's far face, which DFT holds as they are. r²SCAN+rVV10 in our DFT code (PAW, 480 eV, dipole correction) relaxed up to 6 Å on each side of the interface, and the same atoms of each slab alone, for up to three pairs of endings. The values are those of the pair with the highest work of separation less the cost of its two cuts, which is the potential's less what the bare slabs gain in DFT.", "check_against_measurements": {"summary": "The works were compared with published values for 30 pairs. The 6 pairs of solid elements, whose values rest on estimated surface energies, were 0.27 J/m² off (root mean square), but the 24 of a metal on a carbide, nitride or boride, mostly measured as liquid drops and then raised by 28% (the median by which the solid metals' calculated surface energies exceed their liquids' measured surface tensions), were 1.3 J/m² too high on average, and their differences hardly beat predicting none (1.15 against 1.26 J/m²). The work functions of 41 faces, nearly all of elements, were 0.31 eV off, and 0.11 eV too low on average. Works between other compounds, and the distance, are unchecked. About a fifth of the library was added after this comparison: most of its magnets, ordered alloys and semimetals, every crystal of over 24 atoms, and those with Pr, Nd or a noble gas.", "properties": {"work of separation": {"bar": "missed, with an error in a change of 1.18 J/m², against a bar of 0.45 and 1.44 for predicting no change", "least_change_taken_as_resolved": "1.45 J/m²"}, "contact potential": {"bar": "missed, with an error in a change of 0.41 eV, against a bar of 0.30 and 0.82 for predicting no change", "least_change_taken_as_resolved": "0.45 eV"}}}, "warnings": ["Nothing tests how far the two crystals would react in time, or whether this interface could be grown. Other faces, endings or oxygen contents can give very different values."], "caution": "Some of these results are doubtful; see the notes after them.", "substrate": {"formula": "Ni3S2", "space_group": "R32", "lattice_lengths_A": [5.659, 5.659, 7.032], "face": "(01-12)", "cells_in_the_ending": 1, "outer_planes_before_relaxing": "S, Ni at 0.7 Å, Ni at 1.4 Å, Ni at 2.1 Å (the cut goes through a plane of S₂, and leaves it partly filled, with S)", "on_the_relaxed_bare_face": "each element's outermost atom lies at a depth of 0.0 Å for S and 0.6 Å for Ni", "bare_work_function_eV": 5.06}, "film": {"formula": "V3Sn", "space_group": "Pm-3n", "lattice_lengths_A": [4.928, 4.928, 4.928], "face": "(110)", "cells_in_the_ending": 1, "outer_planes_before_relaxing": "V₂, V₂ at 0.9 Å, V₂ at 1.7 Å, Sn₂ at 2.6 Å", "on_the_relaxed_bare_face": "each element's outermost atom lies at a depth of 0.0 Å for V and 2.6 Å for Sn", "note": "The lattice lengths are the unstrained crystal's, and the bare levels the strained film's.", "bare_work_function_eV": 3.83}, "fit": "2 cells of V₃Sn(110) on 3 of Ni₃S₂(01-12), with [1-10] along [2-201], in 68.3 Å² and 139 atoms; the film is strained by −0.1% and −0.5% in the plane and +0.5% along its normal", "values": {"work_of_separation_J_per_m2": 4.55, "shortest_distance_across_A": 2.25, "contact_potential_eV": -1.22}, "standard_errors": {"work_of_separation_J_per_m2": 0.03, "contact_potential_eV": 0.11, "shortest_distance_across_A": 0.02}, "definitions": {"work_of_separation_J_per_m2": "The energy to part the interface into two relaxed slabs, with the film still strained.", "shortest_distance_across_A": "The shortest distance between an atom of the substrate and one of the film.", "contact_potential_eV": "The film's work function less the substrate's, on the bare faces that join.", "standard_errors": "Rough allowances for tied endings, a field in a slab, charge in r²SCAN's bands or a semimetal's gap on the k-mesh. They aren't statistical, and leave out the method's own error."}, "search": ["the learned potential PET-MAD, with D3's dispersion, relaxed 96 placings of 9 pairs of endings, and has a work of separation of 4.80 J/m² for this one", "Ni₃S₂ ends, before relaxing and in one cell of its face, in S, Ni at 0.7 Å, Ni at 1.4 Å, Ni at 2.1 Å (the cut goes through a plane of S₂, and leaves it partly filled, with S)", "V₃Sn ends, before relaxing and in one cell of its face, in V₂, V₂ at 0.9 Å, V₂ at 1.7 Å, Sn₂ at 2.6 Å"], "other_endings": ["in the same DFT with Ni₃S₂ ending in Ni, Ni at 0.7 Å, S₂ at 1.4 Å, Ni at 2.1 Å, which ranks 0.08 J/m² behind: contact potential −1.01 eV and work of separation 4.50 J/m², with a bare work function of 4.84 eV for Ni₃S₂ and V–S nearest across (its joined cell's furthest atom, of Ni, moved 1.30 Å; less sure, for a rearranged joined cell and a rearranged bare slab)", "in the same DFT with Ni₃S₂ ending in Ni, S₂ at 0.7 Å, Ni at 1.4 Å, Ni at 2.1 Å, which ranks 0.25 J/m² behind: contact potential −1.47 eV and work of separation 4.28 J/m², with a bare work function of 5.30 eV for Ni₃S₂ and V–S nearest across (its joined cell's furthest atom, of Ni, moved 1.34 Å; less sure, for a rearranged joined cell)", "another pair of endings ties with the first, in this ranking or in the potential's alone, so its values could have come first"], "bonding": "shortest distance across 2.25 Å (V–S, the film's atom first); contacts within 1.17 times their covalent radii and 0.7 Å of both atoms' shortest: V–S 27.8 per nm² at 2.25–2.90 Å, V–Ni 33.7 per nm² at 2.32–2.97 Å", "structure": {"cell_A": [[4.021, 5.659, 0.0], [-8.043, 5.659, 0.0], [0.0, 0.0, 40.96]], "symbols": "S Ni Ni Ni S S Ni Ni Ni S S Ni Ni Ni S S Ni Ni Ni S S Ni Ni Ni S S Ni Ni Ni S S Ni Ni Ni S S Ni Ni Ni S S Ni Ni Ni S S Ni Ni Ni S S Ni Ni Ni S S Ni Ni Ni S S Ni Ni Ni S S Ni Ni Ni S S Ni Ni Ni S Sn Sn V V V V V V Sn Sn V V V V V V Sn Sn V V V V V V Sn Sn V V V V V V Sn Sn V V V V V V Sn Sn V V V V V V Sn Sn V V V V V V Sn Sn V V V V V V", "substrate_atoms": 75, "positions_from_the_learned_potential_A": [[-6.99, 5.73, 6.72], [-4.98, 5.27, 7.38], [-3.69, 7.11, 8.26], [-2.89, 10.52, 8.8], [-0.88, 5.64, 9.52], [-2.86, 8.5, 9.58], [-0.88, 7.75, 10.25], [-3.91, 9.93, 10.96], [-2.88, 7.77, 11.7], [-0.89, 8.49, 12.38], [-2.93, 5.66, 12.42], [-4.96, 4.94, 13.1], [-3.94, 7.1, 13.83], [-6.95, 4.94, 14.56], [-0.93, 5.66, 15.24], [-2.99, 8.51, 15.3], [-1.03, 7.72, 15.95], [-3.89, 10.05, 16.83], [-3.05, 7.76, 17.54], [-0.99, 8.14, 18.08], [-3.25, 5.61, 18.0], [-5.67, 4.36, 18.77], [-4.91, 6.67, 18.9], [-5.57, 8.38, 20.46], [-5.27, 3.92, 20.85], [1.06, 5.73, 6.72], [3.06, 5.27, 7.38], [0.33, 1.45, 8.26], [1.13, 4.86, 8.8], [-4.9, 5.64, 9.52], [1.16, 2.84, 9.58], [-4.91, 7.75, 10.25], [0.11, 4.27, 10.96], [1.14, 2.11, 11.7], [-4.92, 8.49, 12.38], [-6.95, 5.66, 12.42], [3.08, 4.94, 13.1], [0.08, 1.44, 13.83], [1.09, 4.94, 14.56], [-4.95, 5.66, 15.24], [1.08, 2.83, 15.23], [-4.96, 7.82, 15.97], [0.04, 4.34, 16.66], [1.1, 2.24, 17.35], [-5.02, 8.67, 18.13], [-7.12, 5.9, 18.38], [-4.05, 9.96, 19.6], [0.08, 2.02, 19.45], [1.55, 4.98, 20.0], [-1.19, 1.08, 20.93], [-2.97, 5.73, 6.72], [-0.96, 5.27, 7.38], [0.33, 7.11, 8.26], [-2.89, 4.86, 8.8], [3.15, 5.64, 9.52], [-2.86, 2.84, 9.58], [-0.88, 2.09, 10.25], [-3.91, 4.27, 10.96], [-2.88, 2.11, 11.7], [-0.89, 2.83, 12.38], [1.09, 5.66, 12.42], [-0.94, 4.94, 13.1], [0.08, 7.1, 13.83], [-2.93, 4.94, 14.56], [3.09, 5.66, 15.24], [-3.0, 2.83, 15.27], [-0.97, 2.15, 15.92], [-4.13, 4.19, 16.69], [-2.96, 2.11, 17.42], [-1.05, 3.04, 17.96], [1.09, 5.68, 18.03], [-1.0, 4.27, 19.78], [-0.02, 6.8, 19.56], [-3.44, 4.88, 20.05], [-1.64, 6.04, 20.75], [-1.2, 1.27, 34.24], [-1.22, 5.49, 34.24], [0.33, 7.67, 33.28], [1.27, 4.76, 33.29], [-1.21, 3.38, 32.39], [-3.22, 4.8, 32.4], [-0.68, 6.26, 31.64], [2.28, 6.17, 31.64], [0.8, 4.09, 30.69], [-3.22, 2.68, 30.69], [-1.71, 4.8, 29.85], [-0.72, 1.97, 29.85], [0.8, 6.21, 28.97], [-1.21, 7.63, 28.98], [-2.72, 3.38, 28.11], [0.3, 3.39, 28.11], [-1.21, 1.26, 27.23], [-1.21, 5.51, 27.23], [0.29, 7.62, 26.39], [1.3, 4.81, 26.42], [-1.23, 3.37, 25.53], [-3.23, 4.81, 25.52], [-0.74, 6.2, 24.61], [2.32, 6.18, 24.66], [0.78, 4.09, 23.87], [-3.21, 2.68, 23.82], [-1.76, 4.73, 22.67], [-0.7, 1.98, 23.01], [0.73, 6.14, 22.08], [-1.2, 7.71, 22.16], [-2.7, 2.87, 21.16], [0.4, 3.27, 21.38], [-5.22, 4.1, 34.24], [-5.24, 8.32, 34.24], [-3.69, 10.5, 33.28], [-2.75, 7.59, 33.29], [-5.24, 6.21, 32.39], [0.8, 1.97, 32.4], [-4.7, 9.09, 31.64], [-1.75, 9.0, 31.64], [-3.22, 6.92, 30.69], [-7.24, 5.51, 30.69], [-5.73, 7.63, 29.85], [-4.74, 4.8, 29.85], [-3.22, 9.04, 28.97], [2.81, 4.8, 28.98], [-6.75, 6.21, 28.11], [-3.72, 6.22, 28.11], [-5.23, 4.09, 27.23], [-5.23, 8.34, 27.23], [-3.72, 10.46, 26.37], [-2.71, 7.64, 26.39], [-5.23, 6.21, 25.49], [0.8, 1.92, 25.53], [-4.73, 9.06, 24.64], [-1.67, 9.08, 24.62], [-3.21, 6.95, 23.82], [-7.21, 5.49, 23.74], [-5.76, 7.59, 22.85], [-4.63, 4.89, 22.8], [-3.28, 9.06, 22.03], [2.77, 4.71, 22.09], [-6.72, 6.04, 20.96], [-3.87, 6.9, 21.21]], "relaxed_positions_A": [[-6.99, 5.73, 6.72], [-4.98, 5.27, 7.38], [-3.69, 7.11, 8.26], [-2.89, 10.52, 8.8], [-0.88, 5.64, 9.52], [-2.86, 8.5, 9.58], [-0.88, 7.75, 10.25], [-3.91, 9.93, 10.96], [-2.88, 7.77, 11.7], [-0.89, 8.49, 12.38], [-2.93, 5.66, 12.42], [-4.96, 4.94, 13.1], [-3.94, 7.1, 13.83], [-6.95, 4.94, 14.56], [-0.93, 5.66, 15.24], [-2.96, 8.51, 15.28], [-0.96, 7.77, 15.97], [-3.97, 9.98, 16.78], [-2.98, 7.83, 17.51], [-0.92, 8.25, 18.13], [-2.83, 5.66, 17.88], [-5.85, 4.38, 18.85], [-4.48, 6.49, 19.0], [-5.49, 8.29, 20.49], [-5.11, 4.03, 20.91], [1.06, 5.73, 6.72], [3.06, 5.27, 7.38], [0.33, 1.45, 8.26], [1.13, 4.86, 8.8], [-4.9, 5.64, 9.52], [1.16, 2.84, 9.58], [-4.91, 7.75, 10.25], [0.11, 4.27, 10.96], [1.14, 2.11, 11.7], [-4.92, 8.49, 12.38], [-6.95, 5.66, 12.42], [3.08, 4.94, 13.1], [0.08, 1.44, 13.83], [1.09, 4.94, 14.56], [-4.95, 5.66, 15.24], [1.09, 2.83, 15.22], [-4.94, 7.81, 15.95], [0.04, 4.29, 16.66], [1.14, 2.2, 17.32], [-4.98, 8.49, 18.22], [-7.17, 5.82, 18.16], [-4.21, 10.09, 19.56], [0.27, 1.8, 19.49], [1.49, 4.88, 19.99], [-1.2, 1.41, 21.0], [-2.97, 5.73, 6.72], [-0.96, 5.27, 7.38], [0.33, 7.11, 8.26], [-2.89, 4.86, 8.8], [3.15, 5.64, 9.52], [-2.86, 2.84, 9.58], [-0.88, 2.09, 10.25], [-3.91, 4.27, 10.96], [-2.88, 2.11, 11.7], [-0.89, 2.83, 12.38], [1.09, 5.66, 12.42], [-0.94, 4.94, 13.1], [0.08, 7.1, 13.83], [-2.93, 4.94, 14.56], [3.09, 5.66, 15.24], [-2.98, 2.83, 15.27], [-0.97, 2.13, 15.92], [-4.04, 4.26, 16.72], [-2.92, 2.13, 17.48], [-0.93, 2.84, 18.01], [0.98, 5.65, 18.07], [-1.02, 4.74, 19.01], [0.09, 6.94, 19.68], [-3.49, 4.13, 19.24], [-1.3, 5.64, 20.94], [-1.16, 1.28, 34.3], [-1.18, 5.5, 34.3], [0.37, 7.68, 33.35], [1.31, 4.77, 33.35], [-1.18, 3.39, 32.45], [-3.18, 4.8, 32.46], [-0.64, 6.27, 31.7], [2.32, 6.17, 31.7], [0.84, 4.1, 30.75], [-3.18, 2.68, 30.75], [-1.67, 4.81, 29.91], [-0.68, 1.97, 29.91], [0.84, 6.22, 29.03], [-1.17, 7.63, 29.04], [-2.68, 3.39, 28.17], [0.34, 3.39, 28.17], [-1.17, 1.27, 27.29], [-1.17, 5.51, 27.29], [0.33, 7.62, 26.5], [1.33, 4.8, 26.46], [-1.16, 3.39, 25.55], [-3.18, 4.83, 25.59], [-0.68, 6.2, 24.7], [2.38, 6.18, 24.71], [0.89, 4.1, 23.85], [-3.22, 2.66, 23.92], [-1.7, 4.71, 23.02], [-0.67, 2.03, 23.1], [0.83, 6.23, 22.1], [-1.15, 7.67, 22.11], [-2.75, 3.19, 21.27], [0.18, 3.45, 21.26], [-5.18, 4.11, 34.3], [-5.2, 8.33, 34.3], [-3.65, 10.51, 33.35], [-2.71, 7.6, 33.35], [-5.2, 6.22, 32.45], [0.84, 1.97, 32.46], [-4.66, 9.1, 31.7], [-1.71, 9.0, 31.7], [-3.18, 6.93, 30.75], [-7.21, 5.51, 30.75], [-5.69, 7.64, 29.91], [-4.7, 4.8, 29.91], [-3.18, 9.05, 29.03], [2.85, 4.8, 29.04], [-6.71, 6.22, 28.17], [-3.68, 6.22, 28.17], [-5.19, 4.1, 27.29], [-5.19, 8.34, 27.29], [-3.68, 10.47, 26.4], [-2.69, 7.63, 26.45], [-5.2, 6.21, 25.52], [0.84, 1.94, 25.57], [-4.66, 9.05, 24.65], [-1.71, 9.06, 24.69], [-3.17, 6.95, 23.82], [-7.19, 5.5, 23.73], [-5.68, 7.58, 22.78], [-4.63, 4.86, 22.98], [-3.25, 8.99, 21.92], [2.84, 4.77, 22.01], [-6.62, 5.96, 21.0], [-3.59, 6.23, 21.16]], "largest_force_eV_per_A": 0.068}, "notes_on_the_results": {"warnings": ["The joined cell has rearranged, moving an atom of Ni in Ni₃S₂ by 3.4 Å, and another search could end elsewhere.", "The crystals have begun to react or mix, and the values include that. These atoms have lost at least half of their shortest bonds to their own crystal, and are bonded to the other: 3 S of Ni₃S₂ (from Ni to V)."]}, "run_times": ["structure search with the learned potential PET-MAD and D3 (139 atoms): 639 s on 16 vCPUs (AMD EPYC).", "r²SCAN+rVV10 relaxation of a slab in our DFT code, 7 runs (64 to 139 atoms): 84 to 767 s each on 16 vCPUs (AMD EPYC, Intel Xeon).", "r²SCAN+rVV10 single point of a slab in our DFT code, 3 runs (139 atoms): 230 to 264 s each on 60 vCPUs (AMD EPYC).", "r²SCAN+rVV10 single point of a slab in our DFT code, 4 runs (64 to 75 atoms): 93 to 154 s each on 16 vCPUs (AMD EPYC, Intel Xeon)."]}